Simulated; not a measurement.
{"material": "amorphous Si₇₆H₂₄ at 2.129 g/cm³", "nominal_atomic_percent": {"H": 24.0, "Si": 76.0}, "how_its_cells_were_made": "Learned potentials (NEPs) cooled 6 melts of about 118 atoms (starting temperature 1900 to 2200 K) at 4.6 to 290 K/ps, at the stated density. Of several coolings of each, the amorphous one of lowest energy was annealed by the learned potential PET-MAD. The amorphous ones were 6 from NEP89. VASP, in r²SCAN+rVV10 without spin, then relaxed each glass's atoms at 0 K. Springs hindered gas molecules from forming while it was hot. The density is an input. So fast a quench leaves far more dangling bonds than a real film has, and the composition may really crystallise or unmix.", "cell": "Number 6 of 6. One cell's values scatter about the glass's.", "atoms_in_the_cell": {"H": 28, "Si": 90}, "structure": {"method": "A learned potential's quench, last relaxed in r²SCAN+rVV10 by our DFT code.", "cubic_cell_side_angstrom": 12.586, "positions_angstrom": {"H": [[2.15, 5.84, 7.32], [3.77, 7.26, 0.32], [1.23, 6.18, 5.61], [0.78, 9.2, 3.99], [5.7, 11.15, 3.93], [5.78, 10.82, 1.87], [4.91, 9.27, 0.24], [5.84, 7.12, 0.79], [6.48, 9.27, 7.55], [5.5, 5.28, 10.18], [0.68, 9.51, 7.26], [1.13, 4.48, 9.14], [4.39, 0.4, 4.88], [3.47, 11.32, 9.36], [4.47, 7.1, 10.44], [4.51, 10.5, 5.78], [7.91, 9.43, 10.03], [7.4, 6.8, 9.04], [4.05, 8.37, 7.15], [4.07, 11.92, 2.46], [4.36, 9.61, 3.71], [0.07, 7.7, 5.7], [2.53, 9.33, 8.56], [0.59, 7.49, 12.17], [5.65, 10.79, 9.82], [6.65, 6.97, 11.38], [1.57, 8.49, 1.7], [2.46, 9.31, 5.49]], "Si": [[3.35, 3.07, 10.89], [10.72, 9.44, 11.78], [1.2, 0.27, 3.14], [3.13, 10.61, 5.23], [3.65, 3.26, 6.75], [6.65, 3.08, 8.28], [7.2, 3.51, 11.91], [4.74, 2.85, 2.18], [12.15, 8.57, 4.62], [12.33, 1.43, 8.9], [3.73, 5.82, 0.71], [12.48, 11.34, 1.9], [10.12, 7.99, 8.35], [4.09, 6.57, 4.3], [12.38, 7.42, 9.08], [9.52, 11.89, 8.61], [6.32, 1.17, 2.54], [8.06, 2.48, 5.45], [4.54, 7.08, 6.57], [11.9, 7.5, 11.39], [2.38, 5.07, 11.54], [8.23, 12.19, 10.55], [3.49, 5.44, 7.85], [6.83, 6.85, 6.1], [1.59, 1.99, 1.67], [3.17, 6.56, 9.92], [8.32, 2.17, 3.14], [2.1, 1.41, 9.68], [9.52, 9.95, 7.21], [8.19, 11.16, 0.11], [5.82, 0.8, 8.07], [6.18, 11.96, 1.0], [9.13, 4.21, 2.17], [6.06, 5.25, 4.61], [0.35, 5.04, 6.01], [2.87, 11.89, 10.61], [12.23, 2.41, 0.01], [9.08, 8.56, 10.37], [9.94, 3.6, 6.26], [7.32, 9.93, 6.5], [2.86, 11.23, 2.97], [8.89, 5.04, 12.52], [10.93, 2.37, 10.58], [10.11, 0.79, 2.8], [1.78, 3.28, 5.32], [1.74, 10.04, 11.46], [5.76, 12.55, 4.43], [4.64, 0.05, 11.95], [2.47, 5.75, 2.72], [10.44, 9.56, 1.6], [5.95, 3.42, 6.05], [8.65, 7.65, 2.92], [8.05, 7.15, 11.89], [5.57, 3.79, 10.22], [0.29, 4.7, 12.55], [12.26, 10.97, 11.04], [8.8, 1.68, 11.5], [3.62, 1.94, 0.3], [10.69, 4.4, 9.51], [1.86, 8.49, 9.59], [0.04, 5.17, 8.37], [6.01, 12.23, 10.05], [10.54, 11.18, 3.33], [2.64, 3.47, 3.15], [11.08, 10.43, 5.5], [0.26, 10.92, 7.06], [11.81, 2.34, 2.31], [11.09, 7.63, 2.77], [10.78, 5.47, 5.22], [2.07, 12.29, 6.46], [11.24, 4.41, 3.21], [10.93, 5.44, 11.53], [7.0, 12.22, 6.35], [11.32, 1.66, 6.59], [0.08, 5.86, 2.06], [3.46, 1.15, 7.77], [8.02, 8.88, 0.9], [11.93, 0.02, 0.02], [7.26, 8.59, 4.61], [0.71, 1.2, 5.27], [5.82, 4.6, 1.11], [1.7, 9.92, 1.3], [8.79, 4.19, 8.21], [9.69, 0.29, 0.59], [5.75, 8.52, 1.22], [9.1, 0.65, 6.67], [7.36, 5.57, 2.72], [5.22, 8.42, 3.46], [8.3, 6.46, 7.89], [11.81, 11.79, 8.94]]}}, "density": {"method": "It's an input.", "g_per_cm3": 2.13}, "pressure": {"method": "The static pressure at that density, in r²SCAN+rVV10 by our DFT code.", "known_error": "It was within 1.5 GPa of VASP's in 19 films. It depends on the quench, and isn't a prediction of a deposited film's stress.", "gpa": 1.3}, "thermal_conductivity": {"method": "Calculated by the harmonic theory of Allen and Feldman, in r²SCAN+rVV10 without spin, by our plane-wave PAW DFT code. That relaxed the cell's atoms again at its volume, to 0.003 eV/Å, and found its force constants by perturbation theory, at 500 eV and the k-point (¼, ¼, ¼). They were interpolated to 4×4×4 wavevectors, with the long-ranged forces of the Born charges. A mode's diffusivity sums its couplings to the others by the heat flux, and we gave that sum's delta function a Gaussian's standard deviation of 1.1 meV, which is four spacings of the lower half of the modes. The modes have Bose–Einstein statistics, and the structure is frozen at every temperature. Anharmonicity, the long free paths of sound waves, any electrons' heat and a film's interfaces are left out.", "known_error": "It failed its check, and can read far too low. For 17 films of silicon nitride, silicon and carbon at room temperature, it gave a median 0.7 of the measured value, and 0.4 to 1.0 for eight in ten. It told them apart no better than one constant does. Hydrogenated silicon came out at a third of the measured value, and a bulk diamond-like carbon at under a tenth. Three carbon films read 0.8 to 1.5 at room temperature, and 0.4 to 0.9 at 100 K.", "cautions": ["Some of these results are doubtful; see the notes after them."], "at_300_k_w_per_m_k": 0.58, "along_x_y_and_z_at_300_k_w_per_m_k": [0.619, 0.517, 0.605], "by_temperature_w_per_m_k": {"100 K": 0.362, "150 K": 0.463, "200 K": 0.521, "250 K": 0.557, "300 K": 0.58, "400 K": 0.606, "500 K": 0.62, "600 K": 0.627}, "notes_on_the_results": {"cautions": ["In this cell, halving or doubling the Gaussian changes the value at 100 K by 10%."]}}, "dielectric_response": {"method": "Perturbation theory in r²SCAN+rVV10 by our DFT code, on a shifted 2×2×2 mesh, with the ions' part from the harmonic modes at Γ. One soft mode can dominate that part in a cell.", "known_error": "These weren't checked against measurements, and defect levels in a quenched cell's gap can inflate them. In 16 cells the electronic constant was a median 7% above that of a method in VASP, and the static one 11%.", "electronic_dielectric_constant": 14.7, "static_dielectric_constant": 17.8, "mean_born_charges_e": {"H": -0.66, "Si": 0.21}}, "run_times": ["r²SCAN+rVV10 relaxation, perturbation theory with a field and Allen–Feldman sums in our DFT code (118 atoms): 1,857 s on 16 vCPUs (AMD EPYC)."]}